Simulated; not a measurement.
{"formula": "Rb3KFe2O8", "space_group": "P-3m1", "property": "effective masses", "method": {"name": "r²SCAN+U without spin–orbit coupling or phonons, as the bare bands' conductivity masses, averaged over each edge's carriers at 300 K", "program": "The DFT code and BoltzTraP2 26.3.1"}, "notes": ["A carrier's mass is the harmonic mean over directions.", "The distance to the next band is the least at one k-point, among the states within 0.1 eV of the edge.", "The moments are held in their order, which a real crystal may have lost at 300 K. Another order, even of nearly the same energy, can halve or double a heavy mass.", "Values are capped at 50 mₑ. A heavier mass is only rough, and the interpolation's noise can make it far too light.", "These masses can depend strongly on the U, and with the same U two codes differed by a quarter in one of our tests. Real carriers in such a crystal may hop as small polarons, which are left out.", "The remaining notes are on the crystal's structure and ground state.", "In our tests on oxides, the gap in r²SCAN with a U missed measured ones by 0.5 eV on average, and was about as often too wide as too narrow.", "r²SCAN+U can choose the wrong magnetic order, or give one to a crystal that really has none."], "caution": "Some of these results are doubtful; see the notes after them.", "structure": {"cell": {"a": 6.101, "c": 7.936}, "sites": [["Rb", "1a", 0, 0, 0], ["Rb", "2d", "1/3", "2/3", 0.3337], ["K", "1b", 0, 0, 0.5], ["Fe", "2d", "1/3", "2/3", 0.7843], ["O", "2d", "1/3", "2/3", 0.988], ["O", "6i", 0.1879, 0.8121, 0.7092]], "relaxed_in": "r²SCAN+U (U = 2.5 eV on Fe)", "starting_structure": "a calculated one, made by putting other elements into a structure from the Materials Project or the Crystallography Open Database and relaxing it with the learned potential PET-OMat"}, "values": {"electron_mass_mₑ": 5.9, "electron_masses_by_direction_mₑ": {"in the ab plane": 3.9, "along c": "over 50"}, "electron_density_of_states_mass_mₑ": 13, "effective_density_of_conduction_states_at_300_K_per_cm3": 1.1e+21, "conduction_bottom_at": "L", "distance_to_the_next_conduction_band_of_its_spin_eV": 0.05, "hole_mass_mₑ": 14, "hole_masses_by_direction_mₑ": {"in the ab plane": 11, "along c": 40}, "hole_density_of_states_mass_mₑ": 16, "effective_density_of_valence_states_at_300_K_per_cm3": 1.6e+21, "valence_top_at": "L", "distance_to_the_next_valence_band_of_its_spin_eV": 0.0}, "ground_state": {"method": "r²SCAN+U", "program": "dft", "energy_above_hull_meV_per_atom": 77, "magnetic_order": "antiferromagnetic"}, "notes_on_the_results": {"notes": ["Electrons, whose edge lies at L: 3.93 mₑ in the ab plane and over 360 along c, with a harmonic mean of 5.86. Their density-of-states mass, with all bands and valleys, is 12.8 mₑ. At the edge's own wavevector, the next band of its spin lies 0.15 eV higher. Among the states within 0.1 eV of the edge, that vertical distance falls to about 0.05 eV."], "on_the_method": {"known_error": "We have no test on magnets or on bands as narrow as its electrons' and holes', whose masses depend strongly on the functional and the U, and whose real carriers often hop as small polarons."}}, "run_times": {"this_property": ["r²SCAN+U single point with band energies, 4 runs (14 atoms, 144 k-points, spin-polarised): from 18 s (bands at 182 k-points) to 1.8 min (bands at 320 k-points) on 16 vCPUs, summing to 3.7 min.", "BoltzTraP2, band interpolation and Boltzmann transport (14 atoms, 16 bands, 192 irreducible k-points): 6 s on 4 vCPUs (AMD EPYC).", "Together these used 59 vCPU-minutes."]}}